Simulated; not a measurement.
{"material": "TiN(001) on La-ended La₂SiO₅(010) (X1 oxyorthosilicate structure)", "family": "metal films on oxides and halides", "design": {"metal": "TiN(001)", "substrate": "La2SiO5(010):La"}, "interface": "TiN(001) on La-ended La₂SiO₅(010) (X1 oxyorthosilicate structure)", "metal_structure": "rock salt", "model": "A clean film on a clean face, at 0 K. It is strained to a common cell with at least six of its atoms to a layer, and never to a smaller one or a multiple of that, even where the two lattices match, so it usually meets the face at many different sites. The work of adhesion is the work to part them, or twice the metal's surface energy if that is less. The contact angle follows from it by the Young–Dupré equation.", "method": "r²SCAN+rVV10 with PAW at 450 eV, in the DFT code. The learned potential PET-MAD searched for the face's reconstruction and the film's placing, and DFT relaxed the lowest that it found, with the ceramic's lower half held and the film's outer layers rigid. There is no dipole correction. Each material's crystal and surface energy, and an insulator's band edges, were calculated once beforehand, and aren't among this design's timed runs.", "check_against_measurements": {"summary": "The work of adhesion was compared with published wetting, mostly read at second hand (Harding 1970, Ogino 1973, Li 1992, Gladkikh 2015, and others). Nearly all is of liquid drops, whose works were divided by 0.78, the median ratio of the liquids' measured tensions to the calculated surface energies. On 46 pairs, changes were 0.73 J/m² off, against 0.84 for predicting none, but changes of substrate alone were no better than predicting none, and Fe, Co and Ni on silica came out about 1 J/m² too low. So the least change is supported only for a change of metal. A single contact angle, fitted to all pairs, does better, at 0.60. Pairs that reacted in the laboratory were left out, though some are allowed here, such as Ti on MgO. The angle was not scored, and the height and the barrier are unchecked. Three pairs that were found later, on Y₂O₃ and BaTiO₃, were missed by 0.4 to 0.6 J/m², and leave those figures nearly as they are. Only 16 of the listed crystals were compared, so the rest are unchecked, as are films of Sb, Bi and compounds.", "properties": {"work of adhesion": {"bar": "missed, with an error in a change of 0.73 J/m² where at most 0.45 was allowed, and 73% of signs right where 80% were needed", "least_change_taken_as_resolved": "0.8 J/m²"}}, "failed": {"a work of adhesion's change between two substrates": "an error in a change of 0.68 J/m², against a bar of 0.45 and 0.60 for predicting no change"}}, "known_limit": "The work to part is the strained film's, while the metal's surface energy is the unstrained one. The contact angle, the cap on the work of adhesion and any interface energy therefore mix the two, and may be biased where the strain changes the film's area by over 5%, as it does in this cell. The size of that bias wasn't calculated.", "warnings": ["This face's ending names its highest atoms, or an ionic crystal's highest cation, which needn't make up its whole outer plane.", "The film is perfectly ordered, and none of its elements is let gather at a face. Its contact angle is only formal."], "work_of_adhesion_J_per_m2": 1.12, "work_to_part_J_per_m2": 1.12, "work_to_part_before_sides_relax_J_per_m2": 1.77, "work_to_part_by_PET_MAD_J_per_m2": 0.82, "given_back_as_sides_relax_J_per_m2": {"film": 0.3, "ceramic": 0.36}, "contact_angle_degrees": 112, "metal_surface_energy_J_per_m2": 1.78, "ceramic_surface_energy_mean_of_both_faces_J_per_m2": 1.41, "first_layer_above_highest_ceramic_atom_angstrom": 2.05, "first_layer_to_nearest_ceramic_atom": {"N–La": {"least_angstrom": 2.45, "mean_angstrom": 3.43, "film_atoms": 13, "film_atoms_near_the_least": 4, "near_means_within_angstrom": 0.35}, "N–O": {"least_angstrom": 2.81, "mean_angstrom": 3.0, "film_atoms": 13, "film_atoms_near_the_least": 11, "near_means_within_angstrom": 0.35}, "N–Si": {"least_angstrom": 4.53, "mean_angstrom": 5.46, "film_atoms": 13, "film_atoms_near_the_least": 2, "near_means_within_angstrom": 0.35}, "Ti–La": {"least_angstrom": 3.16, "mean_angstrom": 3.48, "film_atoms": 13, "film_atoms_near_the_least": 9, "near_means_within_angstrom": 0.35}, "Ti–O": {"least_angstrom": 1.95, "mean_angstrom": 2.96, "film_atoms": 13, "film_atoms_near_the_least": 6, "near_means_within_angstrom": 0.35}, "Ti–Si": {"least_angstrom": 4.85, "mean_angstrom": 5.52, "film_atoms": 13, "film_atoms_near_the_least": 4, "near_means_within_angstrom": 0.35}}, "in_the_top_angstrom_of_a_cell_of_the_bare_face": "2 La and 4 O", "area_angstrom2": 123.8, "film_principal_strains": [0.0542, 0.0124], "angle_as_laid_between_film_shortest_in_plane_bond_and_face_shortest_repeat_degrees": 17.7, "k_mesh": [4, 2, 1], "electron_barrier_with_HSE06_edges_eV": 1.61, "ceramic_HSE06_gap_on_its_mesh_eV": 6.28, "barrier_range_over_the_middle_atoms_eV": 0.88, "barrier_definition": "The bulk's HSE06 conduction edge, lined up on the electrostatic potential at the slab's middle atoms, less the slab's r²SCAN+rVV10 Fermi level. The range is the span of those atoms' line-ups. That span is between single sites of a thin, relaxed slab, and isn't the mean's error. In 173 test designs the innermost atoms alone moved the mean by at most about 0.25 eV.", "bulk_HSE06_and_r2SCAN_edges_seconds_on_16_CPUs": 377, "crystals": ["La₂SiO₅ is indexed in P21/c, with a = 9.288 Å, b = 7.463 Å, c = 7.031 Å, β = 108.5°, as DFT relaxed it. It started from the Materials Project's entry mp-5152, which PET-MAD relaxed first."], "structure_relaxed_by_PET_MAD": {"cell_angstrom": [[7.031, 0.0, 0.0], [-1.126, 17.612, 0.0], [0.0, 0.0, 34.021]], "elements": ["La", "La", "O", "O", "O", "O", "La", "La", "O", "O", "O", "O", "La", "La", "O", "O", "O", "O", "La", "La", "Si", "Si", "O", "O", "O", "O", "O", "O", "O", "O", "Si", "Si", "La", "La", "O", "O", "O", "O", "La", "La", "O", "O", "O", "O", "La", "La", "O", "O", "O", "O", "La", "La", "Si", "Si", "O", "O", "O", "O", "O", "O", "O", "O", "Si", "Si", "La", "La", "O", "O", "O", "O", "La", "La", "O", "O", "O", "O", "La", "La", "O", "O", "O", "O", "La", "La", "Si", "Si", "O", "O", "O", "O", "O", "O", "O", "O", "Si", "Si", "La", "La", "O", "O", "O", "O", "La", "La", "O", "O", "O", "O", "La", "La", "O", "O", "O", "O", "La", "La", "Si", "Si", "O", "O", "O", "O", "O", "O", "O", "O", "Si", "Si", "Ti", "Ti", "Ti", "Ti", "Ti", "Ti", "Ti", "Ti", "Ti", "Ti", "Ti", "Ti", "Ti", "N", "N", "N", "N", "N", "N", "N", "N", "N", "N", "N", "N", "N", "Ti", "Ti", "Ti", "Ti", "Ti", "Ti", "Ti", "Ti", "Ti", "Ti", "Ti", "Ti", "Ti", "N", "N", "N", "N", "N", "N", "N", "N", "N", "N", "N", "N", "N", "Ti", "Ti", "Ti", "Ti", "Ti", "Ti", "Ti", "Ti", "Ti", "Ti", "Ti", "Ti", "Ti", "N", "N", "N", "N", "N", "N", "N", "N", "N", "N", "N", "N", "N", "Ti", "Ti", "Ti", "Ti", "Ti", "Ti", "Ti", "Ti", "Ti", "Ti", "Ti", "Ti", "Ti", "N", "N", "N", "N", "N", "N", "N", "N", "N", "N", "N", "N", "N"], "positions_angstrom": [[6.005, 13.681, 19.755], [3.755, 4.645, 19.677], [1.042, 14.719, 20.098], [6.104, 5.471, 20.079], [3.737, 13.243, 20.188], [1.746, 3.718, 20.15], [0.958, 16.872, 19.644], [5.622, 7.71, 19.635], [0.177, 9.339, 18.806], [4.025, 0.694, 18.725], [3.428, 6.98, 20.028], [-1.478, 16.15, 19.975], [4.608, 16.545, 17.877], [2.031, 7.659, 18.009], [0.411, 12.04, 18.239], [4.781, 3.276, 18.008], [4.888, 14.219, 17.781], [2.263, 5.38, 17.892], [2.598, 13.311, 18.264], [0.25, 4.233, 18.445], [0.368, 10.494, 17.688], [4.433, 1.746, 17.576], [2.391, 15.694, 17.773], [-0.23, 6.749, 17.574], [0.063, 16.643, 17.348], [4.412, 7.787, 17.381], [1.724, 10.029, 16.881], [5.744, 1.159, 16.784], [6.207, 10.547, 16.541], [3.258, 1.842, 16.425], [1.295, 15.851, 16.556], [5.592, 7.016, 16.479], [5.916, 12.98, 16.087], [3.085, 4.244, 15.998], [3.655, 12.162, 16.156], [0.802, 3.373, 16.179], [1.021, 14.307, 16.125], [5.152, 5.559, 15.925], [3.967, 9.777, 15.775], [0.994, 1.003, 15.747], [5.182, 16.763, 15.13], [2.293, 7.925, 15.207], [1.732, 16.78, 15.322], [5.911, 8.013, 15.258], [0.431, 9.774, 14.394], [4.509, 0.97, 14.338], [4.783, 14.233, 14.276], [1.838, 5.443, 14.262], [0.257, 12.167, 14.257], [4.373, 3.345, 14.191], [2.458, 13.112, 14.287], [6.572, 4.326, 14.295], [4.974, 15.804, 13.853], [2.055, 7.023, 13.882], [2.638, 10.607, 13.796], [6.721, 1.807, 13.795], [5.095, 9.989, 13.547], [2.142, 1.172, 13.536], [3.711, 16.377, 12.995], [0.802, 7.625, 13.032], [-0.818, 15.783, 12.785], [3.286, 6.99, 12.805], [3.848, 10.58, 12.667], [0.895, 1.774, 12.667], [-0.699, 13.325, 12.341], [3.38, 4.519, 12.341], [1.567, 14.212, 12.32], [5.646, 5.406, 12.32], [4.031, 12.16, 12.268], [1.079, 3.354, 12.268], [1.403, 16.638, 12.122], [5.482, 7.832, 12.122], [-0.038, 9.695, 11.376], [4.041, 0.889, 11.376], [3.566, 9.663, 11.379], [0.614, 0.857, 11.379], [4.924, 16.457, 10.564], [1.971, 7.651, 10.564], [0.673, 12.131, 10.448], [4.752, 3.325, 10.448], [5.1, 14.088, 10.501], [2.148, 5.282, 10.501], [2.81, 13.415, 10.467], [-0.143, 4.609, 10.467], [0.323, 10.572, 10.079], [4.402, 1.766, 10.079], [2.702, 15.889, 9.864], [-0.251, 7.083, 9.864], [0.261, 16.396, 10.015], [4.339, 7.59, 10.015], [1.501, 9.789, 9.232], [5.58, 0.983, 9.232], [6.16, 10.721, 8.947], [3.207, 1.915, 8.947], [1.354, 15.91, 8.93], [5.432, 7.104, 8.93], [6.147, 13.187, 8.369], [3.194, 4.381, 8.369], [3.709, 12.384, 8.479], [0.756, 3.578, 8.479], [1.309, 14.39, 8.367], [5.388, 5.584, 8.367], [3.894, 10.088, 8.968], [0.941, 1.282, 8.968], [5.524, 15.648, 8.183], [2.572, 6.842, 8.183], [1.241, 17.03, 7.728], [5.32, 8.224, 7.728], [0.509, 9.664, 6.802], [4.588, 0.858, 6.802], [5.055, 13.892, 6.354], [2.102, 5.086, 6.354], [0.898, 11.998, 6.811], [4.977, 3.192, 6.811], [2.644, 13.29, 6.644], [6.723, 4.484, 6.644], [5.242, 15.512, 6.583], [2.289, 6.706, 6.583], [3.21, 9.609, 6.786], [0.258, 0.803, 6.786], [5.569, 9.374, 5.5], [2.617, 0.568, 5.5], [3.898, 16.265, 6.141], [0.946, 7.459, 6.141], [-0.388, 16.039, 5.8], [3.69, 7.233, 5.8], [4.414, 8.622, 6.276], [0.335, 17.428, 6.276], [8.04, 14.792, 22.211], [9.418, 17.569, 22.438], [7.772, 8.09, 22.411], [9.212, 10.74, 22.384], [10.639, 13.387, 22.122], [5.106, 16.202, 22.09], [7.646, 1.274, 22.39], [8.937, 3.878, 22.162], [10.391, 6.779, 22.177], [4.956, 9.462, 22.439], [6.48, 12.034, 22.448], [11.916, 2.587, 22.389], [6.332, 5.366, 22.143], [7.309, 16.888, 22.154], [9.778, 1.9, 22.221], [7.087, 10.077, 22.227], [8.552, 12.735, 22.21], [10.054, 15.532, 22.162], [5.559, 0.6, 22.198], [6.91, 3.267, 22.213], [8.378, 6.045, 22.173], [9.843, 8.763, 22.218], [11.363, 11.387, 22.253], [5.811, 14.085, 22.183], [11.153, 4.622, 22.153], [5.643, 7.453, 22.157], [5.755, 14.173, 24.284], [7.199, 16.803, 24.292], [5.603, 7.327, 24.298], [7.095, 10.063, 24.373], [8.599, 12.83, 24.334], [10.064, 15.464, 24.302], [5.584, 0.544, 24.344], [6.985, 3.351, 24.327], [8.423, 5.979, 24.3], [9.882, 8.685, 24.348], [11.321, 11.47, 24.359], [9.754, 1.979, 24.339], [11.174, 4.689, 24.264], [7.911, 14.818, 24.282], [9.35, 17.522, 24.348], [7.752, 8.03, 24.34], [9.221, 10.752, 24.336], [10.692, 13.464, 24.276], [5.119, 16.162, 24.24], [7.662, 1.264, 24.327], [9.081, 3.976, 24.275], [10.53, 6.683, 24.265], [4.966, 9.397, 24.353], [6.442, 12.113, 24.354], [11.896, 2.628, 24.323], [6.287, 5.338, 24.257], [7.878, 14.816, 26.408], [9.327, 17.526, 26.408], [7.77, 8.042, 26.408], [9.22, 10.752, 26.408], [10.669, 13.461, 26.408], [5.087, 16.171, 26.408], [7.662, 1.268, 26.408], [9.112, 3.978, 26.408], [10.561, 6.688, 26.408], [4.979, 9.397, 26.408], [6.429, 12.107, 26.408], [11.903, 2.623, 26.408], [6.321, 5.333, 26.408], [7.207, 16.848, 26.408], [9.783, 1.946, 26.408], [7.099, 10.074, 26.408], [8.549, 12.784, 26.408], [9.998, 15.494, 26.408], [5.542, 0.591, 26.408], [6.992, 3.3, 26.408], [8.441, 6.01, 26.408], [9.89, 8.72, 26.408], [11.34, 11.429, 26.408], [5.758, 14.139, 26.408], [11.232, 4.655, 26.408], [5.65, 7.365, 26.408], [5.758, 14.139, 28.521], [7.207, 16.848, 28.521], [5.65, 7.365, 28.521], [7.099, 10.074, 28.521], [8.549, 12.784, 28.521], [9.998, 15.494, 28.521], [5.542, 0.591, 28.521], [6.992, 3.301, 28.521], [8.441, 6.01, 28.521], [9.89, 8.72, 28.521], [11.34, 11.429, 28.521], [9.783, 1.946, 28.521], [11.232, 4.655, 28.521], [7.878, 14.816, 28.521], [9.327, 17.526, 28.521], [7.77, 8.042, 28.521], [9.22, 10.752, 28.521], [10.669, 13.461, 28.521], [5.087, 16.171, 28.521], [7.662, 1.268, 28.521], [9.112, 3.978, 28.521], [10.561, 6.688, 28.521], [4.979, 9.397, 28.521], [6.429, 12.107, 28.521], [11.903, 2.623, 28.521], [6.321, 5.333, 28.521]]}, "structure_relaxed_by_DFT": {"cell_angstrom": [[7.031, 0.0, 0.0], [-1.126, 17.612, 0.0], [0.0, 0.0, 34.021]], "elements": ["La", "La", "O", "O", "O", "O", "La", "La", "O", "O", "O", "O", "La", "La", "O", "O", "O", "O", "La", "La", "Si", "Si", "O", "O", "O", "O", "O", "O", "O", "O", "Si", "Si", "La", "La", "O", "O", "O", "O", "La", "La", "O", "O", "O", "O", "La", "La", "O", "O", "O", "O", "La", "La", "Si", "Si", "O", "O", "O", "O", "O", "O", "O", "O", "Si", "Si", "La", "La", "O", "O", "O", "O", "La", "La", "O", "O", "O", "O", "La", "La", "O", "O", "O", "O", "La", "La", "Si", "Si", "O", "O", "O", "O", "O", "O", "O", "O", "Si", "Si", "La", "La", "O", "O", "O", "O", "La", "La", "O", "O", "O", "O", "La", "La", "O", "O", "O", "O", "La", "La", "Si", "Si", "O", "O", "O", "O", "O", "O", "O", "O", "Si", "Si", "Ti", "Ti", "Ti", "Ti", "Ti", "Ti", "Ti", "Ti", "Ti", "Ti", "Ti", "Ti", "Ti", "N", "N", "N", "N", "N", "N", "N", "N", "N", "N", "N", "N", "N", "Ti", "Ti", "Ti", "Ti", "Ti", "Ti", "Ti", "Ti", "Ti", "Ti", "Ti", "Ti", "Ti", "N", "N", "N", "N", "N", "N", "N", "N", "N", "N", "N", "N", "N", "Ti", "Ti", "Ti", "Ti", "Ti", "Ti", "Ti", "Ti", "Ti", "Ti", "Ti", "Ti", "Ti", "N", "N", "N", "N", "N", "N", "N", "N", "N", "N", "N", "N", "N", "Ti", "Ti", "Ti", "Ti", "Ti", "Ti", "Ti", "Ti", "Ti", "Ti", "Ti", "Ti", "Ti", "N", "N", "N", "N", "N", "N", "N", "N", "N", "N", "N", "N", "N"], "positions_angstrom": [[5.989, 13.695, 19.754], [3.709, 4.652, 19.698], [1.073, 14.706, 20.036], [6.082, 5.474, 20.038], [3.73, 13.199, 20.152], [1.691, 3.71, 20.092], [0.926, 16.874, 19.626], [5.602, 7.73, 19.633], [0.213, 9.347, 18.815], [4.045, 0.684, 18.746], [3.4, 6.99, 19.991], [-1.503, 16.128, 19.959], [4.602, 16.532, 17.878], [2.026, 7.655, 18.042], [0.409, 12.052, 18.199], [4.752, 3.282, 18.006], [4.868, 14.211, 17.745], [2.252, 5.386, 17.856], [2.581, 13.33, 18.273], [0.21, 4.262, 18.42], [0.377, 10.489, 17.684], [4.432, 1.739, 17.592], [2.394, 15.691, 17.693], [-0.22, 6.769, 17.531], [0.046, 16.626, 17.28], [4.406, 7.799, 17.324], [1.731, 10.03, 16.86], [5.745, 1.163, 16.78], [6.211, 10.523, 16.532], [3.253, 1.817, 16.432], [1.29, 15.848, 16.49], [5.6, 7.023, 16.444], [5.927, 12.966, 16.1], [3.104, 4.233, 16.028], [3.675, 12.14, 16.11], [0.815, 3.356, 16.132], [1.013, 14.3, 16.058], [5.171, 5.544, 15.915], [3.957, 9.766, 15.768], [0.985, 0.991, 15.747], [5.134, 16.782, 15.1], [2.261, 7.955, 15.153], [1.711, 16.776, 15.241], [5.901, 7.988, 15.181], [0.436, 9.758, 14.416], [4.507, 0.962, 14.364], [4.78, 14.228, 14.254], [1.851, 5.435, 14.247], [0.24, 12.161, 14.22], [4.363, 3.347, 14.169], [2.463, 13.096, 14.303], [6.581, 4.32, 14.31], [4.964, 15.802, 13.833], [2.049, 7.016, 13.852], [2.628, 10.608, 13.775], [6.715, 1.808, 13.782], [5.094, 9.972, 13.528], [2.144, 1.159, 13.518], [3.713, 16.362, 12.935], [0.802, 7.593, 12.963], [-0.816, 15.783, 12.764], [3.289, 6.984, 12.772], [3.848, 10.58, 12.667], [0.895, 1.774, 12.667], [-0.699, 13.325, 12.341], [3.38, 4.519, 12.341], [1.567, 14.212, 12.32], [5.646, 5.406, 12.32], [4.031, 12.16, 12.268], [1.079, 3.354, 12.268], [1.403, 16.638, 12.122], [5.482, 7.832, 12.122], [-0.038, 9.695, 11.376], [4.041, 0.889, 11.376], [3.566, 9.663, 11.379], [0.614, 0.857, 11.379], [4.924, 16.457, 10.564], [1.971, 7.651, 10.564], [0.673, 12.131, 10.448], [4.752, 3.325, 10.448], [5.1, 14.088, 10.501], [2.148, 5.282, 10.501], [2.81, 13.415, 10.467], [-0.143, 4.609, 10.467], [0.323, 10.572, 10.079], [4.402, 1.766, 10.079], [2.702, 15.889, 9.864], [-0.251, 7.083, 9.864], [0.261, 16.396, 10.015], [4.339, 7.59, 10.015], [1.501, 9.789, 9.232], [5.58, 0.983, 9.232], [6.16, 10.721, 8.947], [3.207, 1.915, 8.947], [1.354, 15.91, 8.93], [5.432, 7.104, 8.93], [6.147, 13.187, 8.369], [3.194, 4.381, 8.369], [3.709, 12.384, 8.479], [0.756, 3.578, 8.479], [1.309, 14.39, 8.367], [5.388, 5.584, 8.367], [3.894, 10.088, 8.968], [0.941, 1.282, 8.968], [5.524, 15.648, 8.183], [2.572, 6.842, 8.183], [1.241, 17.03, 7.728], [5.32, 8.224, 7.728], [0.509, 9.664, 6.802], [4.588, 0.858, 6.802], [5.055, 13.892, 6.354], [2.102, 5.086, 6.354], [0.898, 11.998, 6.811], [4.977, 3.192, 6.811], [2.644, 13.29, 6.644], [6.723, 4.484, 6.644], [5.242, 15.512, 6.583], [2.289, 6.706, 6.583], [3.21, 9.609, 6.786], [0.258, 0.803, 6.786], [5.569, 9.374, 5.5], [2.617, 0.568, 5.5], [3.898, 16.265, 6.141], [0.946, 7.459, 6.141], [-0.388, 16.039, 5.8], [3.69, 7.233, 5.8], [4.414, 8.622, 6.276], [0.335, 17.428, 6.276], [8.076, 14.82, 22.172], [9.468, 17.604, 22.368], [7.808, 8.128, 22.342], [9.212, 10.738, 22.343], [10.613, 13.337, 22.094], [5.092, 16.174, 22.04], [7.624, 1.259, 22.319], [8.89, 3.834, 22.127], [10.399, 6.775, 22.151], [4.923, 9.473, 22.364], [6.53, 12.021, 22.387], [11.968, 2.605, 22.339], [6.345, 5.423, 22.099], [7.331, 16.874, 22.109], [9.785, 1.913, 22.188], [7.102, 10.082, 22.19], [8.56, 12.734, 22.185], [10.065, 15.533, 22.134], [5.565, 0.608, 22.168], [6.911, 3.265, 22.193], [8.384, 6.048, 22.155], [9.855, 8.771, 22.197], [11.355, 11.393, 22.231], [5.812, 14.091, 22.163], [11.17, 4.641, 22.144], [5.643, 7.437, 22.125], [5.736, 14.164, 24.219], [7.236, 16.785, 24.228], [5.616, 7.324, 24.238], [7.071, 10.062, 24.335], [8.589, 12.863, 24.301], [10.076, 15.458, 24.266], [5.594, 0.535, 24.307], [6.997, 3.375, 24.295], [8.448, 5.984, 24.26], [9.922, 8.671, 24.312], [11.345, 11.488, 24.324], [9.747, 1.99, 24.304], [11.15, 4.704, 24.205], [7.912, 14.82, 24.237], [9.361, 17.53, 24.281], [7.764, 8.041, 24.272], [9.221, 10.758, 24.277], [10.691, 13.462, 24.225], [5.125, 16.166, 24.198], [7.665, 1.259, 24.257], [9.083, 3.98, 24.228], [10.535, 6.69, 24.236], [4.969, 9.403, 24.289], [6.451, 12.119, 24.3], [11.902, 2.636, 24.262], [6.295, 5.341, 24.212], [7.88, 14.819, 26.355], [9.329, 17.528, 26.355], [7.772, 8.045, 26.355], [9.221, 10.754, 26.355], [10.67, 13.464, 26.355], [5.089, 16.173, 26.355], [7.664, 1.271, 26.355], [9.113, 3.98, 26.355], [10.563, 6.69, 26.355], [4.981, 9.4, 26.355], [6.43, 12.109, 26.355], [11.904, 2.626, 26.355], [6.322, 5.335, 26.355], [7.209, 16.851, 26.355], [9.784, 1.948, 26.355], [7.101, 10.077, 26.355], [8.55, 12.786, 26.355], [10.0, 15.496, 26.355], [5.544, 0.594, 26.355], [6.993, 3.303, 26.355], [8.443, 6.013, 26.355], [9.892, 8.722, 26.355], [11.341, 11.432, 26.355], [5.759, 14.141, 26.355], [11.234, 4.658, 26.355], [5.652, 7.367, 26.355], [5.759, 14.141, 28.467], [7.209, 16.851, 28.467], [5.652, 7.367, 28.467], [7.101, 10.077, 28.467], [8.55, 12.786, 28.467], [10.0, 15.496, 28.467], [5.544, 0.594, 28.467], [6.993, 3.303, 28.467], [8.443, 6.013, 28.467], [9.892, 8.722, 28.467], [11.341, 11.432, 28.467], [9.784, 1.948, 28.467], [11.234, 4.658, 28.467], [7.88, 14.819, 28.467], [9.329, 17.528, 28.467], [7.772, 8.045, 28.467], [9.221, 10.754, 28.467], [10.67, 13.464, 28.467], [5.089, 16.173, 28.467], [7.664, 1.271, 28.467], [9.113, 3.98, 28.467], [10.563, 6.69, 28.467], [4.981, 9.4, 28.467], [6.43, 12.109, 28.467], [11.904, 2.626, 28.467], [6.322, 5.335, 28.467]]}, "notes_on_the_results": {"warnings": ["The ceramic's top, from which the height is taken, is at its highest O, and 0.38 Å above the bare face's. Of the atoms in its outer 1 Å, 6 of 8 O have risen by 0.23 to 0.40 Å and 2 of 4 La have risen by 0.18 to 0.19 Å. The rest have kept their heights within 0.1 Å."]}, "run_times": ["search of a film's placings with PET-MAD (232 atoms): 199 s on 16 vCPUs (AMD EPYC).", "r²SCAN+rVV10 relaxation of a slab, 5 runs (104 to 232 atoms): 71 to 1,315 s each on 16 vCPUs (AMD EPYC).", "r²SCAN+rVV10 levels of a slab (232 atoms): 237 s on 16 vCPUs (AMD EPYC)."]}